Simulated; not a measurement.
{"material": "amorphous Zr₆₇W₃₃", "nominal_atomic_percent": {"W": 33.0, "Zr": 67.0}, "how_its_cells_were_made": "The learned potential PET-MAD-S 1.6 cooled 6 melts of about 100 atoms (starting temperature 2200 to 2500 K) at 17 to 52 K/ps, with its pressure corrected to DFT's, to 45% of their starting temperature, and then to 300 K in a few ps. VASP, in r²SCAN at one k-point, without spin, then relaxed each glass's atoms and volume at 0 K. So fast a quench leaves more disorder than a real glass has, and the composition may really crystallise or unmix.", "cells": 6, "density": {"method": "The volume that VASP's r²SCAN gave after the learned potential's quench.", "known_error": "Against 31 measured amorphous metals it was 3% high on average, and its root-mean-square error in a change was 9%.", "g_per_cm3": 9.71}, "resistivity": {"method": "Calculated by the Kubo–Greenwood formula, in r²SCAN without spin, by our plane-wave PAW DFT code, at 500 eV on a shifted 3×3×3 mesh. The formula's delta function is broadened to a half-width of 0.1 eV at 1/e of its height. The cells' conductivities are averaged over the axes and then over the cells. The structure is VASP's relaxed one, with no thermal motion, so the temperature enters only by the Fermi function. Spin–orbit coupling, localisation beyond the cell, and a real sample's impurities, voids and surfaces are left out.", "known_error": "It narrowly missed our bar on 93 measured amorphous metals with under 40% of Mn, Fe and Co. It was about 10% low on average, and the root-mean-square error of the logarithm was 26% (32% among films), against 53% for one constant. By a split made afterwards, the 71 that are based on transition metals give 21% against 28%, with 83% of clearly different pairs in the right order, where our bar is 85%. All ten that measure over 300 µΩ cm came out at 0.4 to 0.7 of that. Only one of the 93 held nitrogen, and none was a boride or phosphide of an early transition metal.", "numerical_tests": "In tests on other cells, a 4×4×4 mesh moved seven resistivities by −2 to +7%. In PBEsol, 200 atoms moved three glasses' by about 1%, and raised a better conductor's by 19%. Our own sum on VASP's matrix elements agreed within 3% in three cells, in r²SCAN and PBEsol.", "cautions": ["Some of these results are doubtful; see the notes after them."], "at_300_k_microohm_cm": 142.0, "its_standard_error_over_the_cells": 3.0, "by_cell_microohm_cm": {"1": 139.0, "2": 134.0, "3": 151.0, "4": 135.0, "5": 146.0, "6": 147.0}, "at_other_broadenings_microohm_cm": {"0.05 eV": 146.0, "0.2 eV": 139.0, "0.4 eV": 136.0}, "notes_on_the_results": {"cautions": ["In cells 1 and 6, Bragg reflections are stronger than in most of our glasses, and such partial order can lower the resistivity.", "In cells 3, 5 and 6, the program found no broadening at which the conductivity is level at 300 K.", "Among the checked alloys that were calculated at 100 to 200 µΩ cm, one constant did as well as this method (22%), so a small difference from another such alloy may not be real."]}}, "thermal_conductivity": {"method": "The electrons' part is from the same Kubo–Greenwood sums, in r²SCAN without spin, by our plane-wave PAW DFT code. The vibrations' part is by the harmonic theory of Allen and Feldman, in r²SCAN without spin, by our plane-wave PAW DFT code. That relaxed the atoms of cells 1 and 2 again, and found the force constants by perturbation theory, at 500 eV and Γ with the levels smeared by 0.2 eV. They were interpolated to 4×4×4 wavevectors, and the theory's delta function was given a standard deviation of 0.44 meV. The structure is frozen at every temperature. Anharmonicity and the long free paths of sound waves are left out.", "known_error": "It failed our check on 17 totals from laboratories, with a root-mean-square error of the logarithm of 44%, against 42% for a guess from one resistivity for all. Without one paper's three Fe–Sn films, whose values are indirect, those are 27 and 39%. By a split made afterwards, the seven non-magnetic ones, all bulk glasses of Zr or Pd, give 9 and 15%, but are too few to judge by. The electrons' part has the resistivity's error. In five non-magnetic glasses the vibrations' part was 0.4 to 0.8 of what the measured total leaves after the Wiedemann–Franz law. Only room temperature was compared.", "total_at_300_k_w_per_m_k": 5.73, "electrons_part_at_300_k_w_per_m_k": 5.19, "their_lorenz_number_v2_per_k2": 2.45e-08, "vibrations_part_at_300_k_w_per_m_k": 0.54, "total_by_temperature_w_per_m_k": {"100 K": 2.17, "150 K": 3.09, "200 K": 3.98, "250 K": 4.85, "300 K": 5.73, "400 K": 7.48, "500 K": 9.24, "600 K": 11.0}}, "thermopower": {"method": "The same Kubo–Greenwood sums, in r²SCAN without spin, by our plane-wave PAW DFT code.", "known_error": "It isn't converged in the mesh or the broadening, and halving or doubling that flipped its sign in about a third of 270 alloys. In three papers' nine glasses, eight of them based on Ca or Ga, its sign was right, and its root-mean-square error was 4 µV/K, against 6 for guessing zero. It didn't follow their changes with composition.", "at_300_k_microvolt_per_k": 1.4, "its_standard_error_over_the_cells": 0.8, "at_other_broadenings_microvolt_per_k": {"0.05 eV": 1.6, "0.2 eV": 2.3}}, "density_of_states": {"method": "Our sums over the same levels, in r²SCAN without spin, by our plane-wave PAW DFT code, each broadened by exp(−x²/s²) with s = 0.15 eV, and counting both spins.", "known_error": "It wasn't checked against measurements. A measured Sommerfeld coefficient is larger than the bare one, by the electrons' coupling to vibrations and spins.", "at_the_fermi_level_per_ev_and_atom": 1.0, "bare_sommerfeld_coefficient_mj_per_k2_and_mole_of_atoms": 2.4, "by_depth_below_the_fermi_level_per_ev_and_atom": {"0.5 eV": 1.19, "1 eV": 1.33, "1.5 eV": 1.31, "2 eV": 1.15, "2.5 eV": 0.9, "3 eV": 0.96, "3.5 eV": 0.8, "4 eV": 0.44, "4.5 eV": 0.26, "5 eV": 0.16, "5.5 eV": 0.13, "6 eV": 0.09, "6.5 eV": 0.06, "7 eV": 0.04, "7.5 eV": 0.01, "8 eV": 0.0}}, "thermodynamics": {"method": "Our harmonic sums over the modes of cells 1 and 2, in r²SCAN without spin, by our plane-wave PAW DFT code, at constant volume and with no part for electrons or spins.", "known_error": "They weren't checked against measurements. They leave out anharmonicity, expansion, the glass transition and the configurational entropy.", "heat_capacity_j_per_g_k": {"100 K": 0.15, "150 K": 0.177, "200 K": 0.188, "250 K": 0.194, "300 K": 0.197, "400 K": 0.2, "500 K": 0.202, "600 K": 0.203}, "vibrational_entropy_at_300_k_j_per_k_and_mole_of_atoms": 39.2, "zero_point_energy_mev_per_atom": 24.6}, "notes_on_the_results": {"remarks": ["1 of the 6 melts showed Bragg peaks at first, and ended amorphous only when cooled again, faster."]}, "run_times": ["r²SCAN ground state and Kubo–Greenwood sums in our DFT code, 6 runs (100 atoms): 389 to 432 s each on 16 vCPUs (AMD EPYC).", "r²SCAN relaxation, perturbation theory and Allen–Feldman sums in our DFT code, 2 runs (100 atoms): 3,428 to 3,496 s each on 16 vCPUs (AMD EPYC)."]}